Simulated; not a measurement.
{"formula": "C14H13Cl2NO4", "space_group": "P-1", "property": "refractive index and optical absorption", "method": {"name": "r²SCAN+rVV10 by independent particles, moved to HSE06's gap, without excitons, local fields, phonons or spin–orbit coupling", "program": "dft", "known_error": "In our tests on three crystals of molecules or rare-gas atoms the refractive index was 6 to 9% too high, partly because their relaxed cells are denser than the measured ones."}, "notes": ["Local fields, which are strong in a molecule or a molecular ion, would lower the index most along its bonds, and can halve the birefringence, though they hardly changed a carbonate's.", "The onsets rest on HSE06's gap, which is too narrow in such crystals, and leave out excitons, which lower a real edge and so take back much of that error, or reverse it. In our two tests, that gap lay 0.3 and 0.4 eV above the measured edge of absorption.", "Coordinates of k are in the reciprocal axes of the conventional cell.", "The remaining notes are on the crystal's structure and ground state.", "In a crystal of molecules, the gap in r²SCAN+rVV10 was typically 35 to 45% narrower than by G₀W₀ in our tests."], "caution": "The crystal's structure or ground state is in some doubt; see the notes after the results.", "values": {"refractive_index_at_long_wavelengths": 1.71, "electronic_permittivity": 2.93, "refractive_index_at_589_nm": 1.74, "refractive_index_at_589_nm_by_polarisation": {"at 38° from c": 1.58, "at 42° from a": 1.79, "at 28° from b": 1.85}, "birefringence_at_long_wavelengths": 0.242, "birefringence_at_589_nm": 0.27, "abbe_number": 31, "onset_of_direct_absorption_at_1_per_μm_eV": 5.15, "onset_above_band_gap_eV": 0.01, "onset_of_direct_absorption_at_10_per_μm_eV": 5.16, "direct_absorption_at_589_nm_per_μm": 0, "efficiency_of_an_ideal_solar_cell_0.5_μm_thick_by_direct_absorption_percent": 0.0}, "structure": {"cell": {"a": 8.94, "b": 9.251, "c": 9.235, "alpha": 80.77, "beta": 84.85, "gamma": 66.64}, "sites": [["C", "2i", -0.0223, 0.2819, 0.0524], ["C", "2i", 0.0265, 0.033, 0.2075], ["C", "2i", 0.0741, 0.1223, 0.0911], ["C", "2i", 0.0936, 0.5116, 0.3533], ["C", "2i", 0.1222, 0.8962, 0.7207], ["C", "2i", 0.1682, 0.6506, 0.8712], ["C", "2i", 0.1765, 0.358, 0.3457], ["C", "2i", 0.191, 0.5751, 0.4304], ["C", "2i", 0.2275, 0.7382, 0.7603], ["C", "2i", 0.3373, 0.3052, 0.4178], ["C", "2i", 0.3934, 0.6639, 0.6939], ["C", "2i", 0.4881, 0.8644, 0.7775], ["C", "2i", 0.5019, 0.1155, 0.7596], ["C", "2i", 0.4735, 0.2768, 0.2994], ["H", "2i", -0.0244, 0.5867, 0.3085], ["H", "2i", 0.0152, 0.3548, 0.9654], ["H", "2i", 0.1022, 0.9095, 0.2422], ["H", "2i", 0.1251, 0.641, 0.52], ["H", "2i", 0.1434, 0.2807, 0.2904], ["H", "2i", 0.1875, 0.067, 0.0309], ["H", "2i", 0.3244, 0.607, 0.2654], ["H", "2i", 0.3651, 0.1983, 0.4979], ["H", "2i", 0.3703, 0.1814, 0.7549], ["H", "2i", 0.4038, 0.6049, 0.5985], ["H", "2i", 0.4347, 0.8198, 0.311], ["H", "2i", 0.4924, 0.605, 0.897], ["H", "2i", 0.4601, 0.9081, 0.1274], ["O", "2i", 0.2515, 0.6751, 0.3361], ["O", "2i", 0.3216, 0.434, 0.4922], ["O", "2i", 0.4158, 0.8811, 0.8952], ["O", "2i", 0.4561, 0.0318, 0.2994], ["N", "2i", 0.4713, 0.4216, 0.2067], ["Cl", "2i", 0.1802, 1.0103, 0.5761], ["Cl", "2i", 0.2781, 0.4467, 0.9136]], "relaxed_in": "r²SCAN+rVV10", "starting_structure": "a measured one from the Crystallography Open Database"}, "ground_state": {"method": "r²SCAN+rVV10", "program": "dft", "energy_above_hull_meV_per_atom": 334, "magnetic_order": "none"}, "notes_on_the_results": {"notes": ["Every transition is moved up by 0.83 eV, which makes the least direct gap 5.15 eV, as in HSE06. That is also its band gap.", "The transition across r²SCAN+rVV10's least direct gap, at a point near k = (0.35, 0.06, 0.02), is weak: its Kane energy 2|p|²/m is 0.99 eV, as a mean over polarisations. The first transition at that point whose mean Kane energy is 1 eV or more lies 0.34 eV higher. But absorption is strong just above that gap, so the transition across the least direct gap doesn't describe the edge.", "Some polarisation reaches 1 per μm at 5.15 eV, and at 5.34 eV all of them do, a spread of 0.19 eV. The first polarisation lies at 46° from b and the last at 42° from a, 90° apart.", "Up to 12 eV, the mean ε₂, smoothed by 0.1 eV, has peaks of 4.3 at 5.7 eV, 1.4 at 7.4 eV and 2.9 at 11.4 eV.", "The remaining notes are on the crystal's structure and ground state.", "The crystal's relaxation moved far from the starting structure.", "Its volume ends 7% smaller than in the measured structure from which it began. The calculation leaves out thermal and zero-point expansion."]}, "run_times": {"this_property": ["HSE06 single point with band energies (68 atoms, 8 k-points, bands at 6 k-points): 59 s on 32 vCPUs (Intel Xeon).", "r²SCAN+rVV10 single point with independent-particle optics (68 atoms, 36 k-points, 278 bands, k·p interpolation between the k-points): 2.5 min on 16 vCPUs (Intel Xeon).", "r²SCAN+rVV10 single point with independent-particle optics (68 atoms, 36 k-points, 1 k-point for the optics, 103 empty bands): 71 s on 16 vCPUs (Intel Xeon).", "Together these used 91 vCPU-minutes."]}}